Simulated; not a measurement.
{"formula": "ScGaSn2", "space_group": "P4/mmm", "property": "electric field gradients and quadrupole couplings", "method": {"name": "r²SCAN", "program": "dft", "known_error": "In our tests on 74 crystals, 83 quadrupole couplings of various elements lay typically 10% from the measured ones, and within 25% four times in five, though small ones can be far off."}, "notes": ["The gradients are for atoms at rest. Vzz is the tensor's principal value of largest size. A coupling is the size of eQVzz/h, for the isotope's tabulated quadrupole moment Q (Stone, IAEA, INDC(NDS)-0833, 2021).", "Spin–orbit coupling is left out, which can move the gradients at and beside Sn. In our tests it moved some heavy elements' by next to nothing, and Bi's in Bi₂Se₃ by over half.", "The remaining notes are on the crystal's structure and ground state.", "r²SCAN puts grey tin, the reference for Sn, about 0.1 eV per atom too far below white tin, the metal (against the real difference in Mehl et al., arXiv:2010.07168). So a metal's formation energy can be about 0.1 eV too high for each Sn atom, as our fit to measured intermetallics also finds, with a wide scatter. That changes its energy above the hull only where elemental Sn is a competing phase."], "caution": "Some of these results are doubtful; see the notes after them.", "structure": {"cell": {"a": 4.406, "c": 4.53}, "sites": [["Sc", "1a", 0, 0, 0], ["Ga", "1c", 0.5, 0.5, 0], ["Sn", "2e", 0, 0.5, 0.5]], "relaxed_in": "r²SCAN", "starting_structure": "a calculated one from the Alexandria database"}, "values": {"sites": {"Sc": {"Vzz_1e21_V_per_m2": 0.05, "asymmetry": 0.0, "isotope": "45Sc", "quadrupole_coupling_size_MHz": 0.274, "highest_NQR_line_MHz": 0.059}, "Ga": {"Vzz_1e21_V_per_m2": 5.7, "asymmetry": 0.0, "Vzz_axis": "along c", "isotope": "69Ga", "quadrupole_coupling_size_MHz": 23.6, "highest_NQR_line_MHz": 11.8}, "Sn": {"Vzz_1e21_V_per_m2": 12.7, "asymmetry": 0.44}}}, "ground_state": {"method": "r²SCAN", "program": "dft", "energy_above_hull_meV_per_atom": 123, "magnetic_order": "none"}, "notes_on_the_results": {"notes": ["By Löwdin's projections, Ga's p orbital along the axis of Vzz holds 0.56 electrons, and the two across it 0.75 each on average. These counts move charge from anions to cations, so they compare only between sites with like neighbours, and to about 0.03 electron. In our tests an imbalance of under 0.2 electron followed the gradient poorly.", "At Sc and Sn, a coarser mesh of k-points may change the gradient by up to a quarter, or by 0.04 × 10²¹ V/m² where it is small."]}, "run_times": {"this_property": ["r²SCAN single point with electric field gradients (4 atoms, 11,016 k-points): 14 s on 16 vCPUs (AMD EPYC).", "r²SCAN single point with electric field gradients (4 atoms, 4,394 k-points): 22 s on 4 vCPUs (AMD EPYC).", "r²SCAN single point (4 atoms, 2,420 k-points): 17 s on 4 vCPUs (AMD EPYC).", "Together these used 6.3 vCPU-minutes."]}}